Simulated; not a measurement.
{"title": "Diffusion of Sb through NiSi, by Si vacancies", "series": ["Guests in NiSi, on the Si site", "Sb in silicides, on a non-metal's site"], "method": "Plane-wave PAW DFT in our DFT code, in a neutral periodic cell of the ideal crystal, of fixed size, at 0 K, with no zero-point energy or spin–orbit coupling. The learned potential PET-MAD-S 1.6 proposed starting structures, and gives none of the values. r²SCAN relaxed them with quicker settings: a 2×2×2 k-mesh, a smearing of 0.2 eV, coarser grids, larger cores for a host's late metals, and plane waves that fade out around 390 eV. r²SCAN's energies are single points at those structures, on a 6×6×6 mesh (interpolated from a coarser one) with that cutoff at 510 eV and a search for lower electronic and magnetic states, and are extrapolated from a smearing of 0.1 eV to none. PBEsol, RPBE and optB86b-vdW gave single points on the coarse mesh, with spin only where r²SCAN has moments and with those structures stretched to each one's own lattice, and take r²SCAN's correction for the mesh.", "search": "The potential found 20 forms and tried 81 paths between them. r²SCAN then made 16 relaxations, screened the saddles that could matter by single points, and made 7 climbing-image elastic bands, from bent starts. No saddle's vibrations were calculated. The search allows one vacancy, within 4.8 Å of the guest, and at most one host atom on a wrong site, so it leaves out clusters of vacancies. This is diffusion through the perfect lattice, while in a real film grain boundaries are often much faster.", "definitions": "The migration barrier is the highest saddle of the lowest path found on which the guest can travel without end, over the defect's lowest form. The pair has to travel as a whole, so the vacancy must also get round the guest, or leave it and come back. A binding energy is positive where the two attract. The activation energies are the highest saddle over the lone guest on its site, with and without the cost of making the vacancy, and hold at low temperature while few guests are paired. But where a vacancy costs less than the binding energy, most guests on these sites are paired in equilibrium, so the one with equilibrium vacancies counts from the pair, and equals the migration barrier. Clusters aren't allowed for. A guest that prefers another sort of site has to pay that difference too. A removed host atom goes to a reservoir at either of two limits. Each is where the host meets that pure element (face-centred cubic Ni; diamond-cubic Si) or, if that comes first, where the other element's vacancies cost nothing. Each method has its own limits, which are named as in r²SCAN. These are outer bounds, which ignore antisites, the host's other compounds and any that the guest would form. A relaxation volume is by how much the defect would swell the crystal at a fixed shape (which the bulk modulus also assumes), and directions are on the conventional cell's three axes.", "known_errors": "Against measurements, the main method's activation energies with equilibrium vacancies, taken at a pure element's chemical potential or midway between the two and not at these records' narrower limits, were 51% off on average (2.25 eV, and at worst 101% too high, for Mo in MoSi₂) for 10 cases in TiC, ZrC, NbC, NiAl, MoSi₂, TiSi₂, CoSi₂ and TiN, and 9 were too high. That misses our mark for the values. The other functionals erred alike. The cell's size and the search's limits explain a part. The rest, which wasn't tested, is probably that real samples are off stoichiometry, and diffuse by clusters of defects or along boundaries. So diffusion in a real film may be many decades faster. The barrier wasn't checked apart from the other terms. In tests, a final mesh 1.6 times as dense moved 9 barriers by 0.01 eV on average (0.4% of their size, and 0.03 eV at most), and 21 vacancies' formation energies by 0.03 eV on average (1.4% of their size, and 0.13 eV at most). Cells of twice the size moved 14 barriers by 0.09 eV on average (3.0% of their size, and 0.39 eV at most), and 12 vacancies' formation energies by 0.07 eV on average (2.3% of their size, and 0.29 eV at most). VASP in our DFT code's place moved 7 barriers by 0.01 eV on average (0.3% of their size, and 0.02 eV at most), and 4 vacancies' formation energies by 0.01 eV on average (0.3% of their size, and 0.02 eV at most). The search can miss a lower path or form. Of 53 routes that a test searched again, twice as hard and with other potentials, 4 ended with a saddle or a resting form over 0.1 eV lower, and 2 with one that much higher, by up to 23% of the barrier. Binding energies are less sure in proportion. The denser mesh moved 7 of them by 0.03 eV on average (9% of their size, and 0.06 eV at most), and the larger cells moved 10 by 0.04 eV (10%, and 0.14 eV at most).", "doubts": ["Some of these results are doubtful; see the notes after them."], "host": {"name": "NiSi", "structure": "MnP type", "space_group": "Pnma (62)", "r²SCAN lattice constants, Å": [5.113, 3.343, 5.57], "r²SCAN bulk modulus, GPa": 182, "supercell": "96 sites, at least 11.14 Å from their images", "formation energy, eV per atom": {"r²SCAN": -0.47, "PBEsol": -0.59, "RPBE": -0.46, "optB86b-vdW": -0.49}, "r²SCAN mean Bader charges, e": {"Ni": -0.53, "Si": 0.53}, "r²SCAN chemical potentials, in eV from the pure elements'": {"Ni-rich": {"Ni": 0.0, "Si": -0.95}, "Si-rich": {"Ni": -0.95, "Si": 0.0}}}, "values": {"migration barrier, eV": {"r²SCAN": 1.51, "PBEsol": 1.61, "RPBE": 1.39, "optB86b-vdW": 1.49}, "vacancy's formation energy, eV": {"against pure Si": {"r²SCAN": 1.65, "PBEsol": 2.08, "RPBE": 1.49, "optB86b-vdW": 1.74}, "Ni-rich": {"r²SCAN": 0.7, "PBEsol": 0.9, "RPBE": 0.56, "optB86b-vdW": 0.76}, "Si-rich": {"r²SCAN": 1.65, "PBEsol": 2.08, "RPBE": 1.49, "optB86b-vdW": 1.74}}, "activation energy with equilibrium vacancies, eV": {"Ni-rich": {"r²SCAN": 1.67, "PBEsol": 2.0, "RPBE": 1.46, "optB86b-vdW": 1.75}, "Si-rich": {"r²SCAN": 2.62, "PBEsol": 3.18, "RPBE": 2.38, "optB86b-vdW": 2.73}}, "binding energy of the lowest pair, eV": {"r²SCAN": 0.53, "PBEsol": 0.51, "RPBE": 0.5, "optB86b-vdW": 0.49}, "activation energy at a fixed concentration of vacancies, eV": {"r²SCAN": 0.97, "PBEsol": 1.1, "RPBE": 0.89, "optB86b-vdW": 0.99}, "r²SCAN binding energy of a pair 4.6 Å apart, partly with the quicker settings, eV": 0.1, "the path's highest hop that moves the guest": {"in which": "the guest moves 2.27 Å", "its top over the lowest pair, eV": {"r²SCAN": 0.84, "PBEsol": 0.8, "RPBE": 0.72, "optB86b-vdW": 0.78}}, "directions": "That barrier is for travel along [0 1 0] or any equivalent. A vacancy that goes further than 4.8 Å from the guest wasn't tried, and might open more directions at that barrier.", "migration barrier in all three dimensions (an upper bound), eV": {"r²SCAN": 1.84, "PBEsol": 1.92, "RPBE": 1.74, "optB86b-vdW": 1.78}, "agreement": "r²SCAN, PBEsol, RPBE and optB86b-vdW put the migration barrier from 1.39 to 1.61 eV, a spread of 15% of r²SCAN's value."}, "rates": {"about": "Each is log₁₀ of a rate in s⁻¹, as ν exp(−E/kT) with that functional's energy. ν is 5 THz, the frequency in a sine-shaped well of the limiting hop's r²SCAN height, length and mass. That leaves out the entropy and the number of equivalent hops, which can add two or more decades, and an error of 0.1 eV is 0.75 decades at 400 °C.", "one pair's passages over the highest saddle": {"100 °C": {"r²SCAN": -7.6, "PBEsol": -9.0, "RPBE": -6.1, "optB86b-vdW": -7.4}, "400 °C": {"r²SCAN": 1.4, "PBEsol": 0.7, "RPBE": 2.3, "optB86b-vdW": 1.6}, "800 °C": {"r²SCAN": 5.6, "PBEsol": 5.2, "RPBE": 6.2, "optB86b-vdW": 5.7}}}, "the lowest form, in r²SCAN": {"form": "The guest is on a site of Si, 0.19 Å from its centre. Empty site: Si (2.5 Å from the guest).", "guest's nearest atoms' distances, Å": {"Ni": [2.39, 2.44, 2.46, 2.49, 2.52, 2.61], "Si": [2.71, 3.05]}, "guest's Bader charge, e": 0.37, "guest's Bader volume, Å³": 18.3, "guest's moment, μB": 0.0, "relaxation volume, Å³": 4.5, "atoms around the guest (x y z from it, Å)": "Ni 0.83 -1.70 -1.46; Ni 0.70 0.24 2.32; Ni -1.88 0.14 1.57; Ni 0.86 1.91 -1.35; Ni -1.79 -1.64 -0.67; Ni -1.76 1.82 -0.64; Si 1.77 1.82 0.96; Si 2.39 0.10 -1.89; Si -0.07 -3.21 0.00; Si -0.83 -1.53 2.77; Si -2.70 0.11 -1.89; Si -0.88 -1.57 -2.88; Si -0.86 1.82 -2.82; Si -0.15 3.47 0.00; Si -0.89 1.83 2.81"}, "the highest saddle, in r²SCAN": {"on a hop in which": "an atom of Si moves 3.23 Å", "that atom's nearest atoms' distances, Å": {"Ni": [2.16, 2.17, 2.19, 2.31], "Si": [2.3, 2.51]}, "guest's nearest atoms' distances, Å": {"Ni": [2.4, 2.44, 2.46, 2.49, 2.51, 2.6], "Si": [2.73, 3.08]}, "guest's Bader charge, e": 0.38, "guest's Bader volume, Å³": 18.2, "guest's moment, μB": 0.0, "relaxation volume, Å³": 9.4, "atoms around the guest (x y z from it, Å)": "Ni 0.85 -1.70 -1.46; Ni 0.68 0.32 2.32; Ni -1.88 0.15 1.57; Ni 0.89 1.89 -1.35; Ni -1.75 -1.67 -0.67; Ni -1.75 1.81 -0.63; Si 1.82 1.81 0.94; Si 2.42 0.08 -1.90; Si -0.03 -3.23 -0.01; Si -2.65 0.10 -1.89; Si -0.88 -1.53 2.76; Si -0.85 -1.58 -2.89; Si -0.13 3.44 0.00; Si -0.83 1.81 -2.82"}, "path": {"about": "Energies here are r²SCAN's with the quicker settings, over form A, which is the lowest with the final ones. These hops can be repeated without end, and each round advances the guest by 1.67 Å along [0 1 0] on average.", "forms": {"A": {"energy, eV": 0.0, "form": "The guest is on a site of Si, 0.19 Å from its centre. Empty site: Si (2.5 Å from the guest)."}, "B": {"energy, eV": 0.4, "form": "The guest is on a site of Si, 0.02 Å from its centre. Empty site: Si (4.5 Å from the guest)."}}, "hops": [{"from": "A", "to": "B", "in which": "an atom of Si moves 3.23 Å", "top, eV": 1.49}, {"from": "B", "to": "A", "in which": "an atom of Si moves 3.23 Å", "top, eV": 1.49}, {"from": "A", "to": "A", "in which": "the guest moves 2.27 Å", "top, eV": 0.85}]}, "notes_on_the_results": {"doubts": ["A host atom's hop limits the path, and atoms can take wrong sites well under its top. Cycles with two host atoms on wrong sites weren't tried, so the barrier is an upper bound."]}, "run_times": ["r²SCAN relaxation of the perfect supercell, in our DFT code (96 atoms): 26 s on 16 vCPUs (AMD EPYC).", "r²SCAN single points at the full cutoff, on the fine mesh with a search for lower electronic states, and on the coarse mesh, in our DFT code, 2 runs (95 to 96 atoms): 748 to 934 s each on 16 vCPUs (AMD EPYC).", "single points in PBEsol, RPBE, optB86b-vdW, in our DFT code, 2 runs (95 to 96 atoms): 66 to 81 s each on 8 vCPUs (AMD EPYC).", "relaxations of a reference crystal or molecule in each functional, in our DFT code, 8 runs (1 to 8 atoms): 6 to 66 s each on 8 vCPUs (AMD EPYC).", "a search for forms and paths with the learned potential PET-MAD-S 1.6, which only proposes structures (95 atoms): 662 s on 8 vCPUs (Intel Xeon).", "a stretch of the search for the lowest path, which is many r²SCAN relaxations and elastic bands, in our DFT code (95 atoms): 140 s on one H100.", "r²SCAN single points at the full cutoff, on the fine mesh with a search for lower electronic states, and on the coarse mesh, in our DFT code, 7 runs (95 to 96 atoms): 35 to 51 s each on one H100.", "single points in PBEsol, RPBE, optB86b-vdW, in our DFT code, 2 runs (95 to 96 atoms): 11 to 54 s each on one H100.", "a search for single sites' forms with the learned potential PET-MAD-S 1.6, which only proposes structures, 2 runs (95 to 96 atoms): 93 to 268 s each on 4 vCPUs (AMD EPYC, Intel Xeon).", "r²SCAN relaxations of one site, in our DFT code, 2 runs (95 to 96 atoms): 49 to 129 s each on 8 vCPUs (AMD EPYC)."]}